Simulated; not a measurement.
{"formula": "Y2Pt4ZnSn3", "space_group": "P-4m2", "property": "relaxed structure and formation energy", "method": {"name": "r²SCAN", "program": "our DFT code", "known_error": "On alloys and other crystals with few anions or none in our tests, it missed measured formation enthalpies by 0.05 eV per atom and volumes by 1.5% on average. Its competing phases and elements may have used any of our builds. Put on one zero, their energies agreed within 0.13 meV per atom in nine of ten, but about one magnetic run in fifty ended in another state."}, "notes": ["The values with spin–orbit coupling rest on a further run, with no atom moved. All the others leave it out. In our tests on six compounds, our DFT code and VASP differed by 0.01 eV per atom on average in the coupling's effect on the formation energy.", "The hull is built from a list of measured and predicted phases of these elements, in the same method. Most of those were relaxed by a learned potential and then loosely by DFT, which in a few left the potential's cell as it was.", "In our tests the cohesive energies of 22 transition metals missed by 0.4 eV per atom on average, and a compound carries its elements' errors in proportion.", "The states at the Fermi level are averaged over about 0.1 eV.", "A label such as Pt1 counts that element's sites, in the structure's order.", "Our list of phases has no other structure of this formula, so none was compared.", "r²SCAN puts grey tin, the reference for Sn, about 0.1 eV per atom too far below white tin, the metal (against the real difference in Mehl et al., arXiv:2010.07168). So a metal's formation energy can be about 0.1 eV too high for each Sn atom, as our fit to measured intermetallics also finds, with a wide scatter. That changes its energy above the hull only where elemental Sn is a competing phase."], "structure": {"cell": {"a": 4.313, "c": 11.162}, "sites": [["Y", "2g", 0, 0.5, 0.2637], ["Pt", "1a", 0, 0, 0], ["Pt", "1b", 0.5, 0.5, 0], ["Pt", "2g", 0, 0.5, 0.635], ["Zn", "1c", 0.5, 0.5, 0.5], ["Sn", "1d", 0, 0, 0.5], ["Sn", "2g", 0, 0.5, 0.8634]], "relaxed_in": "r²SCAN", "before_relaxation": {"source": "a guess, made by putting other elements into a known structure and scaling its cell", "space_group": "P-4m2", "cell": {"a": 4.499, "c": 10.38}, "sites": [["Y", "2g", 0, 0.5, 0.2544], ["Pt", "1a", 0, 0, 0], ["Pt", "1b", 0.5, 0.5, 0], ["Pt", "2g", 0, 0.5, 0.6324], ["Zn", "1c", 0.5, 0.5, 0.5], ["Sn", "1d", 0, 0, 0.5], ["Sn", "2g", 0, 0.5, 0.8744]]}}, "values": {"formation_energy_eV_per_atom": -0.834, "energy_above_hull_meV_per_atom": 123, "cohesive_energy_eV_per_atom": 5.06, "band_gap_eV": 0.0, "states_at_fermi_level_per_eV_per_atom": 0.48, "unenhanced_sommerfeld_coefficient_mJ_per_K2_per_mol_of_atoms": 1.13, "density_g_per_cm3": 11.03, "volume_Å3_per_atom": 20.76, "magnetic_order": "none", "formation_energy_with_spin_orbit_eV_per_atom": -0.811, "band_gap_with_spin_orbit_eV": 0.0, "states_at_fermi_level_with_spin_orbit_per_eV_per_atom": 0.48, "dimensions_of_bonding": 3, "is_polar": false, "nearest_neighbours_Å": {"Pt–Sn": 2.55, "Pt–Zn": 2.63, "Y–Pt": 3.25}, "neighbours": {"Y": "8 Pt (4 at 3.25 and 4 at 3.65 Å), 6 Sn (4 at 3.36 and 2 at 3.41 Å) and 2 Zn at 3.41 Å", "Pt1 and Pt2": "4 Sn at 2.64 Å, 4 Pt at 3.05 Å and 4 Y at 3.65 Å", "Pt3": "3 Sn (1 at 2.55 and 2 at 2.63 Å), 2 Zn at 2.63 Å and 4 Y at 3.25 Å", "Zn": "4 Pt at 2.63 Å, 4 Sn at 3.05 Å and 4 Y at 3.41 Å [distorted cuboctahedron]", "Sn1": "4 Pt at 2.63 Å, 4 Zn at 3.05 Å and 4 Y at 3.41 Å [distorted cuboctahedron]", "Sn2": "5 Pt (1 at 2.55 and 4 at 2.64 Å) and 4 Y at 3.36 Å"}, "lowest_mixture_of_other_formulas": [{"formula": "YPtSn", "space_group": "P-62m", "share_of_atoms": 0.6, "formation_energy_eV_per_atom": -1.183, "structure_is_by_analogy": true}, {"formula": "PtSn", "space_group": "P6_3/mmc", "share_of_atoms": 0.2, "formation_energy_eV_per_atom": -0.607, "structure_is_from": "the Materials Project"}, {"formula": "PtZn", "space_group": "P4/mmm", "share_of_atoms": 0.2, "formation_energy_eV_per_atom": -0.632, "structure_is_from": "the Materials Project"}], "energy_above_that_mixture_meV_per_atom": 123}, "notes_on_the_results": {"notes": ["DFT reaches this structure both by itself and after a learned potential has taken the relaxation's first steps. No distortion of lower symmetry was looked for, except any that an order of spins or orbitals brings, so the crystal may be unstable against one.", "The formation energy is relative to hcp Y (ferromagnetic in r²SCAN, unlike the real metal; the moments lower that metal by about 40 meV per Y atom), fcc Pt, hcp Zn and grey Sn.", "No lower state came from starting with parallel or opposed spins."]}, "run_times": {"relaxation_and_ground_state": ["The learned potential PET-MAD, first guess at the structure, which DFT may not use (10 atoms): 11 s on 4 vCPUs (AMD EPYC).", "Our DFT code, r²SCAN single point, 9 runs: from 7 s (10 atoms, 144 k-points, light settings) to 43 s (20 atoms, 72 k-points, spin-polarised, light settings) on 4 vCPUs (AMD EPYC), summing to 2.8 min.", "Our DFT code, r²SCAN single point, 2 runs (20 atoms, 72 k-points, spin-polarised, light settings): 23 to 26 s each on 16 vCPUs (AMD EPYC).", "Our DFT code, r²SCAN relaxation (10 atoms, 196 k-points, 6 steps): 16 s on 16 vCPUs (AMD EPYC).", "Our DFT code, r²SCAN relaxation, 2 runs (10 atoms): 16 s (100 k-points, 4 steps) and 24 s (72 k-points, 7 steps) on 4 vCPUs (AMD EPYC).", "Our DFT code, r²SCAN single point with band energies (10 atoms, 256 k-points, bands at 121 k-points): 14 s on 16 vCPUs (AMD EPYC).", "Our DFT code, r²SCAN single point with density of states (10 atoms, 147 k-points, 1,176-point k-mesh for the density of states): 15 s on 16 vCPUs (AMD EPYC).", "Our DFT code, r²SCAN+SOC single point with density of states (10 atoms, 147 k-points, 1,176-point k-mesh for the density of states): 33 s on 16 vCPUs (AMD EPYC).", "Together these used 48 vCPU-minutes."]}}